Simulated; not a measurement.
{"formula": "Sr12Zn2Co6O25", "space_group": "C2/m", "property": "magnetic ground state among collinear orders", "method": {"name": "r²SCAN+U (U = 2.3 eV on Co)", "program": "dft", "known_error": "On oxides and halides with a U in our tests, it told rightly whether a magnet has a net moment or is an antiferromagnet in 158 of 184, missed measured ordered moments by 0.3 μB on average, and gave an order to 10 of 11 that really have none. Its competing phases and elements may have used any of our builds. Put on one zero, their energies agreed within 0.13 meV per atom in nine of ten, but about one magnetic run in fifty ended in another state."}, "notes": ["The moments are spins alone, and a site's is that within a sphere whose radius is about 0.4 of its atom's shortest bond.", "A label such as Co1 counts that element's sites, in the structure's order.", "In our tests on oxides, the gap in r²SCAN with a U missed measured ones by 0.5 eV on average, and was about as often too wide as too narrow."], "caution": "Some of these results are doubtful; see the notes after them.", "structure": {"cell": {"a": 10.941, "b": 10.942, "c": 10.344, "beta": 105.55}, "sites": [["Sr", "4g", 0, 0.241, 0], ["Sr", "4i", 0.1624, 0, 0.6387], ["Sr", "4i", 0.2408, 0, -0.001], ["Sr", "4i", 0.3436, 0, 0.3609], ["Sr", "8j", 0.0904, 0.2528, 0.3589], ["Zn", "4i", 0.4481, 0, 0.7989], ["Co", "4i", 0.0502, 0, 0.1945], ["Co", "8j", 0.1976, 0.2506, 0.7957], ["O", "2a", 0, 0, 0], ["O", "4i", 0.0949, 0, 0.3798], ["O", "4i", 0.4005, 0, 0.6044], ["O", "8j", 0.0844, 0.1301, 0.8165], ["O", "8j", 0.0904, 0.368, 0.8363], ["O", "8j", 0.1531, 0.2459, 0.6062], ["O", "8j", 0.1729, 0.3688, 0.1652], ["O", "8j", 0.1768, 0.1309, 0.1842]], "relaxed_in": "r²SCAN+U (U = 2.3 eV on Co)", "starting_structure": "a calculated one from the Materials Project"}, "values": {"magnetic_order": "antiferromagnetic", "kind_of_order_is_decided_in_this_method": true, "net_moment_μB_per_formula_unit": 0.0, "site_moments_μB": {"Co1": [2.78, -2.78], "Co2": [2.35, -2.35], "O2": [0.25, -0.25], "O4": [0.07, -0.07], "O5": [0.11, -0.11], "O6": [0.3, -0.3], "O7": [0.05, -0.05], "O8": [0.06, -0.06]}, "list_of_orders": [{"order": "the ground state's order (spins opposed in none of the Co1–Co2 pairs at 3.86 Å, all of the Co1–Co1 pairs at 3.92 Å and all of the Co2–Co2 pairs at 6.52 Å)", "energy_meV_per_magnetic_atom": -5.0}, {"order": "spins opposed in none of the Co1–Co2 pairs at 3.86 Å, all of the Co1–Co1 pairs at 3.92 Å and none of the Co2–Co2 pairs at 6.52 Å", "energy_meV_per_magnetic_atom": -2.4}, {"order": "spins opposed in none of the Co1–Co2 pairs at 3.86 Å, none of the Co1–Co1 pairs at 3.92 Å and all of the Co2–Co2 pairs at 6.52 Å", "energy_meV_per_magnetic_atom": -2.2}, {"order": "parallel spins", "energy_meV_per_magnetic_atom": 0}, {"order": "spins opposed in all of the Co1–Co2 pairs at 3.86 Å, all of the Co1–Co1 pairs at 3.92 Å and all of the Co2–Co2 pairs at 6.52 Å", "energy_meV_per_magnetic_atom": 124}]}, "ground_state": {"method": "r²SCAN+U", "program": "dft", "energy_above_hull_meV_per_atom": 27}, "notes_on_the_results": {"notes": ["By their coarse meshes of k-points, the list's energies can be several meV off.", "Spins are opposed in all of the Co1–Co1 pairs at 3.88 Å and in all of the Co2–Co2 pairs at 4.07 Å. The spins form alternating (001) layers, 4.0 to 6.0 Å apart. The pairs that O bridges at over 140° are Co–O–Co at 3.87 Å (170 to 180°), 1/9 opposed.", "This is the lowest state found from 29 collinear starts. The list's distances and energies, per Co, are from rougher runs with fewer k-points, on the structure relaxed from parallel spins. With the two compared states relaxed and with the full k-points, this state lies 8.0 meV per Co below parallel spins. The list leaves out further states, from +9.4 up. In the list, the states at −2.2, 0 and +124 are metals.", "The electrons with a U may settle in several states, and this is the lowest that a search found in this cell."]}}